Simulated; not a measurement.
{"formula": "Sr3O2(PO4)", "space_group": "Cmc2_1", "property": "electric field gradients and quadrupole couplings", "method": {"name": "r²SCAN", "program": "dft", "known_error": "In our tests on 74 crystals, none a known magnet or with a U, 83 quadrupole couplings lay typically 10% from the measured ones, but small ones can be far off, and in four salts with nearly degenerate d orbitals Fe's Mössbauer splittings were mostly 1.6 to 3 times too large."}, "notes": ["The gradients are for atoms at rest. Vzz is the tensor's principal value of largest size. A coupling is the size of eQVzz/h, for the isotope's tabulated quadrupole moment Q (Stone, IAEA, INDC(NDS)-0833, 2021). A site's number counts its element's sites in the structure's order.", "The remaining notes are on the crystal's structure and ground state.", "Where the moments lie on non-metals, the gap in r²SCAN can be far narrower than a hybrid functional's.", "r²SCAN can choose the wrong magnetic order, or give one to a crystal that really has none."], "caution": "The crystal's structure or ground state is in some doubt; see the notes after the results.", "values": {"sites": {"Sr1": {"Vzz_1e21_V_per_m2": 3.45, "asymmetry": 0.59, "isotope": "87Sr", "quadrupole_coupling_size_MHz": 25.5, "highest_NQR_line_MHz": 4.12}, "Sr2": {"Vzz_1e21_V_per_m2": -11.3, "asymmetry": 0.63, "isotope": "87Sr", "quadrupole_coupling_size_MHz": 83.3, "highest_NQR_line_MHz": 13.4}, "P": {"Vzz_1e21_V_per_m2": -0.53, "asymmetry": 0.49}, "O1": {"Vzz_1e21_V_per_m2": 8.38, "asymmetry": 0.02, "Vzz_axis": "towards a neighbouring P", "isotope": "17O", "quadrupole_coupling_size_MHz": 5.19, "highest_NQR_line_MHz": 1.56}, "O2": {"Vzz_1e21_V_per_m2": 8.0, "asymmetry": 0.07, "Vzz_axis": "towards a neighbouring P", "isotope": "17O", "quadrupole_coupling_size_MHz": 4.95, "highest_NQR_line_MHz": 1.48}, "O3": {"Vzz_1e21_V_per_m2": 8.18, "asymmetry": 0.11, "Vzz_axis": "towards a neighbouring P", "isotope": "17O", "quadrupole_coupling_size_MHz": 5.06, "highest_NQR_line_MHz": 1.51}, "O4": {"Vzz_1e21_V_per_m2": 13.8, "asymmetry": 0.04, "Vzz_axis": "towards a neighbouring O", "isotope": "17O", "quadrupole_coupling_size_MHz": 8.52, "highest_NQR_line_MHz": 2.56}}}, "structure": {"cell": {"a": 9.858, "b": 12.393, "c": 5.258}, "sites": [["Sr", "4a", 0, 0.1047, 0], ["Sr", "8b", 0.1942, 0.3881, 0.0348], ["P", "4a", 0, 0.3037, 0.5776], ["O", "4a", 0, 0.2958, 0.284], ["O", "4a", 0, 0.4223, 0.6714], ["O", "8b", 0.1276, 0.2471, 0.688], ["O", "8b", 0.1633, 0.0084, 0.2691]], "relaxed_in": "r²SCAN", "starting_structure": "a calculated one from the Alexandria database"}, "ground_state": {"method": "r²SCAN", "program": "dft", "energy_above_hull_meV_per_atom": 101, "magnetic_order": "antiferromagnetic"}, "notes_on_the_results": {"notes": ["By Löwdin's projections, O1's p orbital along the axis of Vzz holds 1.55 electrons, and the two across it 1.77 each on average; O3's p orbital along the axis of Vzz holds 1.55 electrons, and the two across it 1.76 each on average; O4's p orbital along the axis of Vzz holds 1.33 electrons, and the two across it 1.74 each on average. These counts move charge from anions to cations, so they compare only between sites with like neighbours, and to about 0.03 electron. In our tests such counts followed large changes of a gradient, but not always those of about 10%.", "The gradients are those of the magnetic state, whose order, uneven filling of the orbitals or slight distortion can give a site a gradient or an asymmetry that the structure's symmetry forbids. Where it makes a site's atoms differ, the largest is given. Vzz runs from +13.3 to +13.8 at O4, from +3.11 to +3.45 at Sr1, from −11.3 to −8.3 at Sr2 and from −0.53 to −0.48 at P. An NQR line leaves out the hyperfine field of that order, which would split it.", "The remaining notes are on the crystal's structure and ground state.", "In its magnetic order, a distortion strains the crystal by up to 0.4% and shifts atoms by up to 0.08 Å, which is averaged out in the structure that is given."]}, "run_times": {"this_property": ["r²SCAN single point with electric field gradients (40 atoms, 4×4×4 k-mesh, spin-polarised): 65 s on 16 vCPUs (AMD EPYC).", "r²SCAN single point (40 atoms, 4×4×4 k-mesh, spin-polarised): 99 s on 16 vCPUs (AMD EPYC).", "Together these used 44 vCPU-minutes."]}}